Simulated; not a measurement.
{"series": "dissociative adsorption, as the site's atoms change (reaction: NH₃(g) → NH₂* + H*; crystal: GaN; face: (10-10); cover of the other sites: none; site: two bonded surface atoms)", "what_changes": "the site's atoms", "about": "These values are gathered from the members' own records, and the series may have further members that aren't given here. A pair of members is compared in the methods that have both. The methods disagree on it if two put it in opposite orders, each by more than any stated margin, and it's otherwise too close to tell if one is within that margin. Signs are counted likewise. A percentage is null where the mean size is within the margin. Agreement between methods doesn't show that they're right.", "quantities": [{"quantity": "the barrier from the lowest earlier minimum on the surface to the saddle, in eV", "methods_and_checks": ["Plane-wave PAW DFT on slabs in the DFT code, with no zero-point terms. A learned potential proposed the structures, r²SCAN+rVV10 converged them, and any other method is a single point on those. This sort of step missed our check against measurements. Against 3 measured activation energies of hydrides' and HCl's sticking on Si(001) and Ge(001), with zero-point terms added and the lowest of our mechanisms for each, r²SCAN+rVV10 was off by 0.33 eV on average (98% of their mean size), and too low in each. On the same structures the error was 0.26 eV (77%) in HSE06-D3(BJ), 0.21 eV (62%) in rev-vdW-DF2, 0.19 eV (57%) in RPBE. An apparent activation energy of sticking is only a rough measure of the saddle's energy from the gas. RPBE has no dispersion term, so can put a state that dispersion binds, as it does a large adsorbed molecule, far too high. The methods' agreement is therefore also counted without it."], "members": [{"member": "at two bonded surface atoms (bare Al and bare N)", "note": "Its own record lists a doubt.", "r²SCAN+rVV10": 0.82, "HSE06-D3(BJ)": 0.8, "rev-vdW-DF2": 0.8, "RPBE": 0.76, "ωB97M-V": 0.9}, {"member": "at two bonded surface atoms (bare B and bare N)", "note": "Its own record lists a doubt.", "r²SCAN+rVV10": 1.78, "HSE06-D3(BJ)": 1.76, "rev-vdW-DF2": 1.66, "RPBE": 1.76, "ωB97M-V": 1.89}, {"member": "at two bonded surface atoms (bare Ga and bare N)", "note": "Its own record lists a doubt. In its lowest product a fragment is also bonded to a further atom of the surface, and other members may have missed such a form.", "r²SCAN+rVV10": 0.85, "HSE06-D3(BJ)": 0.84, "rev-vdW-DF2": 0.83, "RPBE": 0.81, "ωB97M-V": 0.93}, {"member": "at two bonded surface atoms (bare In and bare N)", "note": "In its lowest product a fragment is also bonded to a further atom of the surface, and other members may have missed such a form.", "r²SCAN+rVV10": 0.83, "HSE06-D3(BJ)": 0.83, "rev-vdW-DF2": 0.83, "RPBE": 0.8, "ωB97M-V": 0.91}, {"member": "at two bonded surface atoms (bare Sc and bare N)", "note": "In its lowest product a fragment is also bonded to a further atom of the surface, and other members may have missed such a form.", "r²SCAN+rVV10": 0.75, "HSE06-D3(BJ)": 0.73, "rev-vdW-DF2": 0.75, "RPBE": 0.74, "ωB97M-V": 0.82}], "agreement": {"margin": 0.03, "all methods but RPBE": {"on_each_member's_sign": {"agree": 5, "disagree": 0}, "on_each_pair's_order": {"agree": 7, "disagree": 0, "too_close_to_tell": 3}}, "all methods": {"on_each_member's_sign": {"agree": 5, "disagree": 0}, "on_each_pair's_order": {"agree": 6, "disagree": 0, "too_close_to_tell": 4}}, "HSE06-D3(BJ) against r²SCAN+rVV10": {"on_each_member's_sign": {"agree": 5, "disagree": 0}, "on_each_pair's_order": {"agree": 7, "disagree": 0, "too_close_to_tell": 3}, "mean_difference": -0.014, "mean_absolute_difference_as_percent_of_the_mean_size": 1.4, "mean_absolute_difference_in_changes_between_members_as_percent_of_their_mean_size": 2.4}, "rev-vdW-DF2 against r²SCAN+rVV10": {"on_each_member's_sign": {"agree": 5, "disagree": 0}, "on_each_pair's_order": {"agree": 7, "disagree": 0, "too_close_to_tell": 3}, "mean_difference": -0.032, "mean_absolute_difference_as_percent_of_the_mean_size": 3.2, "mean_absolute_difference_in_changes_between_members_as_percent_of_their_mean_size": 12.4}, "ωB97M-V against r²SCAN+rVV10": {"on_each_member's_sign": {"agree": 5, "disagree": 0}, "on_each_pair's_order": {"agree": 7, "disagree": 0, "too_close_to_tell": 3}, "mean_difference": 0.084, "mean_absolute_difference_as_percent_of_the_mean_size": 8.3, "mean_absolute_difference_in_changes_between_members_as_percent_of_their_mean_size": 3.8}, "RPBE against r²SCAN+rVV10": {"on_each_member's_sign": {"agree": 5, "disagree": 0}, "on_each_pair's_order": {"agree": 6, "disagree": 0, "too_close_to_tell": 4}, "mean_difference": -0.032, "mean_absolute_difference_as_percent_of_the_mean_size": 3.2, "mean_absolute_difference_in_changes_between_members_as_percent_of_their_mean_size": 5.7}}}, {"quantity": "the largest rise on the whole way from the reactants to the products, any desorption included, in eV", "methods_and_checks": ["Plane-wave PAW DFT on slabs in the DFT code, with no zero-point terms. A learned potential proposed the structures, r²SCAN+rVV10 converged them, and any other method is a single point on those. This sort of step missed our check against measurements. Against 3 measured activation energies of hydrides' and HCl's sticking on Si(001) and Ge(001), with zero-point terms added and the lowest of our mechanisms for each, r²SCAN+rVV10 was off by 0.33 eV on average (98% of their mean size), and too low in each. On the same structures the error was 0.26 eV (77%) in HSE06-D3(BJ), 0.21 eV (62%) in rev-vdW-DF2, 0.19 eV (57%) in RPBE. An apparent activation energy of sticking is only a rough measure of the saddle's energy from the gas. RPBE has no dispersion term, so can put a state that dispersion binds, as it does a large adsorbed molecule, far too high. The methods' agreement is therefore also counted without it."], "members": [{"member": "at two bonded surface atoms (bare Al and bare N)", "note": "Its own record lists a doubt.", "r²SCAN+rVV10": 0.82, "HSE06-D3(BJ)": 0.8, "rev-vdW-DF2": 0.8, "RPBE": 0.76, "ωB97M-V": 0.9}, {"member": "at two bonded surface atoms (bare B and bare N)", "note": "Its own record lists a doubt.", "r²SCAN+rVV10": 1.78, "HSE06-D3(BJ)": 1.76, "rev-vdW-DF2": 1.66, "RPBE": 1.76, "ωB97M-V": 1.89}, {"member": "at two bonded surface atoms (bare Ga and bare N)", "note": "Its own record lists a doubt. In its lowest product a fragment is also bonded to a further atom of the surface, and other members may have missed such a form.", "r²SCAN+rVV10": 0.85, "HSE06-D3(BJ)": 0.84, "rev-vdW-DF2": 0.83, "RPBE": 0.81, "ωB97M-V": 0.93}, {"member": "at two bonded surface atoms (bare In and bare N)", "note": "In its lowest product a fragment is also bonded to a further atom of the surface, and other members may have missed such a form.", "r²SCAN+rVV10": 0.83, "HSE06-D3(BJ)": 0.83, "rev-vdW-DF2": 0.83, "RPBE": 0.8, "ωB97M-V": 0.91}, {"member": "at two bonded surface atoms (bare Sc and bare N)", "note": "In its lowest product a fragment is also bonded to a further atom of the surface, and other members may have missed such a form.", "r²SCAN+rVV10": 0.75, "HSE06-D3(BJ)": 0.73, "rev-vdW-DF2": 0.75, "RPBE": 0.74, "ωB97M-V": 0.82}], "agreement": {"margin": 0.03, "all methods but RPBE": {"on_each_member's_sign": {"agree": 5, "disagree": 0}, "on_each_pair's_order": {"agree": 7, "disagree": 0, "too_close_to_tell": 3}}, "all methods": {"on_each_member's_sign": {"agree": 5, "disagree": 0}, "on_each_pair's_order": {"agree": 6, "disagree": 0, "too_close_to_tell": 4}}, "HSE06-D3(BJ) against r²SCAN+rVV10": {"on_each_member's_sign": {"agree": 5, "disagree": 0}, "on_each_pair's_order": {"agree": 7, "disagree": 0, "too_close_to_tell": 3}, "mean_difference": -0.014, "mean_absolute_difference_as_percent_of_the_mean_size": 1.4, "mean_absolute_difference_in_changes_between_members_as_percent_of_their_mean_size": 2.4}, "rev-vdW-DF2 against r²SCAN+rVV10": {"on_each_member's_sign": {"agree": 5, "disagree": 0}, "on_each_pair's_order": {"agree": 7, "disagree": 0, "too_close_to_tell": 3}, "mean_difference": -0.032, "mean_absolute_difference_as_percent_of_the_mean_size": 3.2, "mean_absolute_difference_in_changes_between_members_as_percent_of_their_mean_size": 12.4}, "ωB97M-V against r²SCAN+rVV10": {"on_each_member's_sign": {"agree": 5, "disagree": 0}, "on_each_pair's_order": {"agree": 7, "disagree": 0, "too_close_to_tell": 3}, "mean_difference": 0.084, "mean_absolute_difference_as_percent_of_the_mean_size": 8.3, "mean_absolute_difference_in_changes_between_members_as_percent_of_their_mean_size": 3.8}, "RPBE against r²SCAN+rVV10": {"on_each_member's_sign": {"agree": 5, "disagree": 0}, "on_each_pair's_order": {"agree": 6, "disagree": 0, "too_close_to_tell": 4}, "mean_difference": -0.032, "mean_absolute_difference_as_percent_of_the_mean_size": 3.2, "mean_absolute_difference_in_changes_between_members_as_percent_of_their_mean_size": 5.7}}}, {"quantity": "the saddle's energy from the gas, in eV", "methods_and_checks": ["Plane-wave PAW DFT on slabs in the DFT code, with no zero-point terms. A learned potential proposed the structures, r²SCAN+rVV10 converged them, and any other method is a single point on those. This sort of step missed our check against measurements. Against 3 measured activation energies of hydrides' and HCl's sticking on Si(001) and Ge(001), with zero-point terms added and the lowest of our mechanisms for each, r²SCAN+rVV10 was off by 0.33 eV on average (98% of their mean size), and too low in each. On the same structures the error was 0.26 eV (77%) in HSE06-D3(BJ), 0.21 eV (62%) in rev-vdW-DF2, 0.19 eV (57%) in RPBE. An apparent activation energy of sticking is only a rough measure of the saddle's energy from the gas. RPBE has no dispersion term, so can put a state that dispersion binds, as it does a large adsorbed molecule, far too high. The methods' agreement is therefore also counted without it."], "members": [{"member": "at two bonded surface atoms (bare Al and bare N)", "note": "Its own record lists a doubt.", "r²SCAN+rVV10": -1.2, "HSE06-D3(BJ)": -1.19, "rev-vdW-DF2": -1.08, "RPBE": -0.65, "ωB97M-V": -1.05}, {"member": "at two bonded surface atoms (bare B and bare N)", "note": "Its own record lists a doubt.", "r²SCAN+rVV10": 0.03, "HSE06-D3(BJ)": 0.03, "rev-vdW-DF2": 0.08, "RPBE": 0.64, "ωB97M-V": 0.17}, {"member": "at two bonded surface atoms (bare Ga and bare N)", "note": "Its own record lists a doubt. In its lowest product a fragment is also bonded to a further atom of the surface, and other members may have missed such a form.", "r²SCAN+rVV10": -0.81, "HSE06-D3(BJ)": -0.8, "rev-vdW-DF2": -0.68, "RPBE": -0.24, "ωB97M-V": -0.69}, {"member": "at two bonded surface atoms (bare In and bare N)", "note": "In its lowest product a fragment is also bonded to a further atom of the surface, and other members may have missed such a form.", "r²SCAN+rVV10": -0.85, "HSE06-D3(BJ)": -0.86, "rev-vdW-DF2": -0.7, "RPBE": -0.31, "ωB97M-V": -0.79}, {"member": "at two bonded surface atoms (bare Sc and bare N)", "note": "In its lowest product a fragment is also bonded to a further atom of the surface, and other members may have missed such a form.", "r²SCAN+rVV10": -0.83, "HSE06-D3(BJ)": -0.89, "rev-vdW-DF2": -0.72, "RPBE": -0.36, "ωB97M-V": -0.79}], "agreement": {"margin": 0.03, "all methods but RPBE": {"on_each_member's_sign": {"agree": 4, "disagree": 0, "too_close_to_tell": 1}, "on_each_pair's_order": {"agree": 7, "disagree": 0, "too_close_to_tell": 3}}, "all methods": {"on_each_member's_sign": {"agree": 4, "disagree": 0, "too_close_to_tell": 1}, "on_each_pair's_order": {"agree": 7, "disagree": 0, "too_close_to_tell": 3}}, "HSE06-D3(BJ) against r²SCAN+rVV10": {"on_each_member's_sign": {"agree": 4, "disagree": 0, "too_close_to_tell": 1}, "on_each_pair's_order": {"agree": 8, "disagree": 0, "too_close_to_tell": 2}, "mean_difference": -0.01, "mean_absolute_difference_as_percent_of_the_mean_size": 2.4, "mean_absolute_difference_in_changes_between_members_as_percent_of_their_mean_size": 6.4}, "rev-vdW-DF2 against r²SCAN+rVV10": {"on_each_member's_sign": {"agree": 4, "disagree": 0, "too_close_to_tell": 1}, "on_each_pair's_order": {"agree": 7, "disagree": 0, "too_close_to_tell": 3}, "mean_difference": 0.112, "mean_absolute_difference_as_percent_of_the_mean_size": 15.1, "mean_absolute_difference_in_changes_between_members_as_percent_of_their_mean_size": 8.8}, "ωB97M-V against r²SCAN+rVV10": {"on_each_member's_sign": {"agree": 4, "disagree": 0, "too_close_to_tell": 1}, "on_each_pair's_order": {"agree": 8, "disagree": 0, "too_close_to_tell": 2}, "mean_difference": 0.102, "mean_absolute_difference_as_percent_of_the_mean_size": 13.7, "mean_absolute_difference_in_changes_between_members_as_percent_of_their_mean_size": 12.0}, "RPBE against r²SCAN+rVV10": {"on_each_member's_sign": {"agree": 4, "disagree": 0, "too_close_to_tell": 1}, "on_each_pair's_order": {"agree": 8, "disagree": 0, "too_close_to_tell": 2}, "mean_difference": 0.548, "mean_absolute_difference_as_percent_of_the_mean_size": 73.7, "mean_absolute_difference_in_changes_between_members_as_percent_of_their_mean_size": 12.4}}}, {"quantity": "the adsorption energy, in eV", "methods_and_checks": ["Plane-wave PAW DFT on slabs in the DFT code, with no zero-point terms. A learned potential proposed the structures, r²SCAN+rVV10 converged them, and any other method is a single point on those. This sort of step missed our check against measurements. Against 3 measured activation energies of hydrides' and HCl's sticking on Si(001) and Ge(001), with zero-point terms added and the lowest of our mechanisms for each, r²SCAN+rVV10 was off by 0.33 eV on average (98% of their mean size), and too low in each. On the same structures the error was 0.26 eV (77%) in HSE06-D3(BJ), 0.21 eV (62%) in rev-vdW-DF2, 0.19 eV (57%) in RPBE. An apparent activation energy of sticking is only a rough measure of the saddle's energy from the gas. RPBE has no dispersion term, so can put a state that dispersion binds, as it does a large adsorbed molecule, far too high. The methods' agreement is therefore also counted without it."], "members": [{"member": "at two bonded surface atoms (bare Al and bare N)", "note": "Its own record lists a doubt.", "r²SCAN+rVV10": -2.02, "HSE06-D3(BJ)": -1.99, "rev-vdW-DF2": -1.88, "RPBE": -1.41, "ωB97M-V": -1.94}, {"member": "at two bonded surface atoms (bare B and bare N)", "note": "Its own record lists a doubt.", "r²SCAN+rVV10": -1.75, "HSE06-D3(BJ)": -1.73, "rev-vdW-DF2": -1.58, "RPBE": -1.12, "ωB97M-V": -1.71}, {"member": "at two bonded surface atoms (bare Ga and bare N)", "note": "Its own record lists a doubt. In its lowest product a fragment is also bonded to a further atom of the surface, and other members may have missed such a form.", "r²SCAN+rVV10": -1.67, "HSE06-D3(BJ)": -1.64, "rev-vdW-DF2": -1.51, "RPBE": -1.04, "ωB97M-V": -1.62}, {"member": "at two bonded surface atoms (bare In and bare N)", "note": "In its lowest product a fragment is also bonded to a further atom of the surface, and other members may have missed such a form.", "r²SCAN+rVV10": -1.69, "HSE06-D3(BJ)": -1.69, "rev-vdW-DF2": -1.53, "RPBE": -1.11, "ωB97M-V": -1.7}, {"member": "at two bonded surface atoms (bare Sc and bare N)", "note": "In its lowest product a fragment is also bonded to a further atom of the surface, and other members may have missed such a form.", "r²SCAN+rVV10": -1.57, "HSE06-D3(BJ)": -1.62, "rev-vdW-DF2": -1.47, "RPBE": -1.09, "ωB97M-V": -1.6}], "agreement": {"margin": 0.03, "all methods but RPBE": {"on_each_member's_sign": {"agree": 5, "disagree": 0}, "on_each_pair's_order": {"agree": 7, "disagree": 0, "too_close_to_tell": 3}}, "all methods": {"on_each_member's_sign": {"agree": 5, "disagree": 0}, "on_each_pair's_order": {"agree": 5, "disagree": 1, "too_close_to_tell": 4}}, "HSE06-D3(BJ) against r²SCAN+rVV10": {"on_each_member's_sign": {"agree": 5, "disagree": 0}, "on_each_pair's_order": {"agree": 8, "disagree": 0, "too_close_to_tell": 2}, "mean_difference": 0.006, "mean_absolute_difference_as_percent_of_the_mean_size": 1.5, "mean_absolute_difference_in_changes_between_members_as_percent_of_their_mean_size": 19.4}, "rev-vdW-DF2 against r²SCAN+rVV10": {"on_each_member's_sign": {"agree": 5, "disagree": 0}, "on_each_pair's_order": {"agree": 9, "disagree": 0, "too_close_to_tell": 1}, "mean_difference": 0.146, "mean_absolute_difference_as_percent_of_the_mean_size": 8.4, "mean_absolute_difference_in_changes_between_members_as_percent_of_their_mean_size": 16.3}, "ωB97M-V against r²SCAN+rVV10": {"on_each_member's_sign": {"agree": 5, "disagree": 0}, "on_each_pair's_order": {"agree": 7, "disagree": 0, "too_close_to_tell": 3}, "mean_difference": 0.026, "mean_absolute_difference_as_percent_of_the_mean_size": 2.4, "mean_absolute_difference_in_changes_between_members_as_percent_of_their_mean_size": 28.6}, "RPBE against r²SCAN+rVV10": {"on_each_member's_sign": {"agree": 5, "disagree": 0}, "on_each_pair's_order": {"agree": 5, "disagree": 1, "too_close_to_tell": 4}, "mean_difference": 0.586, "mean_absolute_difference_as_percent_of_the_mean_size": 33.7, "mean_absolute_difference_in_changes_between_members_as_percent_of_their_mean_size": 35.7}}}, {"quantity": "the reaction energy, in eV", "methods_and_checks": ["Plane-wave PAW DFT on slabs in the DFT code, with no zero-point terms. A learned potential proposed the structures, r²SCAN+rVV10 converged them, and any other method is a single point on those. This sort of step missed our check against measurements. Against 3 measured activation energies of hydrides' and HCl's sticking on Si(001) and Ge(001), with zero-point terms added and the lowest of our mechanisms for each, r²SCAN+rVV10 was off by 0.33 eV on average (98% of their mean size), and too low in each. On the same structures the error was 0.26 eV (77%) in HSE06-D3(BJ), 0.21 eV (62%) in rev-vdW-DF2, 0.19 eV (57%) in RPBE. An apparent activation energy of sticking is only a rough measure of the saddle's energy from the gas. RPBE has no dispersion term, so can put a state that dispersion binds, as it does a large adsorbed molecule, far too high. The methods' agreement is therefore also counted without it."], "members": [{"member": "at two bonded surface atoms (bare Al and bare N)", "note": "Its own record lists a doubt.", "r²SCAN+rVV10": -2.53, "HSE06-D3(BJ)": -2.53, "rev-vdW-DF2": -2.34, "RPBE": -1.94, "ωB97M-V": -2.54}, {"member": "at two bonded surface atoms (bare B and bare N)", "note": "Its own record lists a doubt.", "r²SCAN+rVV10": -1.25, "HSE06-D3(BJ)": -1.28, "rev-vdW-DF2": -1.13, "RPBE": -0.58, "ωB97M-V": -1.23}, {"member": "at two bonded surface atoms (bare Ga and bare N)", "note": "Its own record lists a doubt. In its lowest product a fragment is also bonded to a further atom of the surface, and other members may have missed such a form.", "r²SCAN+rVV10": -2.19, "HSE06-D3(BJ)": -2.16, "rev-vdW-DF2": -2.03, "RPBE": -1.57, "ωB97M-V": -2.2}, {"member": "at two bonded surface atoms (bare In and bare N)", "note": "In its lowest product a fragment is also bonded to a further atom of the surface, and other members may have missed such a form.", "r²SCAN+rVV10": -2.61, "HSE06-D3(BJ)": -2.58, "rev-vdW-DF2": -2.38, "RPBE": -1.93, "ωB97M-V": -2.68}, {"member": "at two bonded surface atoms (bare Sc and bare N)", "note": "In its lowest product a fragment is also bonded to a further atom of the surface, and other members may have missed such a form.", "r²SCAN+rVV10": -2.6, "HSE06-D3(BJ)": -2.63, "rev-vdW-DF2": -2.39, "RPBE": -1.95, "ωB97M-V": -2.73}], "agreement": {"margin": 0.03, "all methods but RPBE": {"on_each_member's_sign": {"agree": 5, "disagree": 0}, "on_each_pair's_order": {"agree": 9, "disagree": 0, "too_close_to_tell": 1}}, "all methods": {"on_each_member's_sign": {"agree": 5, "disagree": 0}, "on_each_pair's_order": {"agree": 7, "disagree": 0, "too_close_to_tell": 3}}, "HSE06-D3(BJ) against r²SCAN+rVV10": {"on_each_member's_sign": {"agree": 5, "disagree": 0}, "on_each_pair's_order": {"agree": 9, "disagree": 0, "too_close_to_tell": 1}, "mean_difference": 0.0, "mean_absolute_difference_as_percent_of_the_mean_size": 1.1, "mean_absolute_difference_in_changes_between_members_as_percent_of_their_mean_size": 5.8}, "rev-vdW-DF2 against r²SCAN+rVV10": {"on_each_member's_sign": {"agree": 5, "disagree": 0}, "on_each_pair's_order": {"agree": 9, "disagree": 0, "too_close_to_tell": 1}, "mean_difference": 0.182, "mean_absolute_difference_as_percent_of_the_mean_size": 8.1, "mean_absolute_difference_in_changes_between_members_as_percent_of_their_mean_size": 8.6}, "ωB97M-V against r²SCAN+rVV10": {"on_each_member's_sign": {"agree": 5, "disagree": 0}, "on_each_pair's_order": {"agree": 9, "disagree": 0, "too_close_to_tell": 1}, "mean_difference": -0.04, "mean_absolute_difference_as_percent_of_the_mean_size": 2.1, "mean_absolute_difference_in_changes_between_members_as_percent_of_their_mean_size": 11.5}, "RPBE against r²SCAN+rVV10": {"on_each_member's_sign": {"agree": 5, "disagree": 0}, "on_each_pair's_order": {"agree": 7, "disagree": 0, "too_close_to_tell": 3}, "mean_difference": 0.642, "mean_absolute_difference_as_percent_of_the_mean_size": 28.7, "mean_absolute_difference_in_changes_between_members_as_percent_of_their_mean_size": 7.3}}}]}